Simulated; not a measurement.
{"formula": "Ca6Pd2Ga", "space_group": "Immm", "property": "electric field gradients and quadrupole couplings", "method": {"name": "r²SCAN", "program": "our DFT code", "known_error": "These runs use our DFT code's usual PAW data, as the ground state did."}, "notes": ["The gradients are for atoms at rest. Vzz is the tensor's principal value of largest size. A coupling is the size of eQVzz/h, for the isotope's tabulated quadrupole moment Q (Stone, IAEA, INDC(NDS)-0833, 2021). A site's number counts its element's sites in the structure's order.", "The gradients are those of the magnetic state, whose order, uneven filling of the orbitals or slight distortion can give a site a gradient or an asymmetry that the structure's symmetry forbids. Where it makes a site's atoms differ, the largest is given. An NQR line leaves out the hyperfine field of that order, which would split it."], "caution": "Some of these results are doubtful; see the notes after them.", "values": {"sites": {"Ca1": {"Vzz_1e21_V_per_m2": 2.08, "asymmetry": 1.0, "isotope": "43Ca", "quadrupole_coupling_size_MHz": 2.05, "highest_NQR_line_MHz": 0.393}, "Ca2": {"Vzz_1e21_V_per_m2": -1.25, "asymmetry": 0.24, "isotope": "43Ca", "quadrupole_coupling_size_MHz": 1.24, "highest_NQR_line_MHz": 0.264}, "Ca3": {"Vzz_1e21_V_per_m2": -2.47, "asymmetry": 0.12, "isotope": "43Ca", "quadrupole_coupling_size_MHz": 2.44, "highest_NQR_line_MHz": 0.522}, "Pd1": {"Vzz_1e21_V_per_m2": -6.61, "asymmetry": 0.45, "isotope": "105Pd", "quadrupole_coupling_size_MHz": 105, "highest_NQR_line_MHz": 30.5}, "Pd2": {"Vzz_1e21_V_per_m2": -3.45, "asymmetry": 0.68, "isotope": "105Pd", "quadrupole_coupling_size_MHz": 55.0, "highest_NQR_line_MHz": 15.4}, "Ga1": {"Vzz_1e21_V_per_m2": -4.56, "asymmetry": 0.62, "Vzz_axis": "along c", "isotope": "69Ga", "quadrupole_coupling_size_MHz": 18.9, "highest_NQR_line_MHz": 10.0}, "Ga2": {"Vzz_1e21_V_per_m2": -1.92, "asymmetry": 0.8, "Vzz_axis": "along c", "isotope": "69Ga", "quadrupole_coupling_size_MHz": 7.93, "highest_NQR_line_MHz": 4.37}}}, "structure": {"cell": {"a": 9.607, "b": 9.806, "c": 10.91}, "sites": [["Ca", "8l", 0, 0.3125, 0.2454], ["Ca", "8m", 0.1828, 0, 0.1588], ["Ca", "8n", 0.2878, 0.3243, 0], ["Pd", "4g", 0, 0.1989, 0], ["Pd", "4i", 0, 0, 0.3705], ["Ga", "2b", 0, 0.5, 0.5], ["Ga", "2d", 0.5, 0, 0.5]], "relaxed_in": "r²SCAN", "starting_structure": "a calculated one from the Alexandria database"}, "ground_state": {"method": "r²SCAN", "program": "our DFT code", "energy_above_hull_meV_per_atom": 44, "magnetic_order": "ferromagnetic"}, "notes_on_the_results": {"notes": ["At Ga2, a coarser mesh of k-points changes the gradient by 6%.", "By Löwdin's projections in our DFT code, Ga1's p orbital along the axis of Vzz holds 1.07 electrons, and the two across it 0.96 each on average; Ga2's p orbital along the axis of Vzz holds 1.00 electrons, and the two across it 0.88 each on average. These counts move charge from anions to cations, so they compare only between sites with like neighbours, and to about 0.03 electron. In our tests an imbalance of under 0.2 electron followed the gradient poorly.", "The gradient at Pd1 and Pd2 is what is left of large parts that cancel. In our repeats of gradients over 0.3 × 10²¹ V/m² that passed our other checks, our DFT code's and VASP's sizes differed by over a quarter at 3 of 36 sites of Pd.", "At Ca1, Ca2, Ca3, Pd1 and Pd2, a coarser mesh of k-points may change the gradient by up to a quarter, or by 0.04 × 10²¹ V/m² where it is small.", "Where the asymmetry is near 1, Vzz's sign and axis say little.", "The remaining notes are on the crystal's structure and ground state.", "DFT often gives a metal weak moments that the real one lacks, so this one's may not be real."]}, "run_times": {"this_property": ["Our DFT code, r²SCAN single point with electric field gradients (18 atoms, 384 k-points, spin-polarised): 9.2 min on 16 vCPUs (Intel Xeon).", "Our DFT code, r²SCAN single point with electric field gradients on a coarser k-mesh as a check (18 atoms, 192 k-points, spin-polarised): 86 s on 16 vCPUs (Intel Xeon).", "Our DFT code, r²SCAN single point, 2 runs (18 atoms, 192 k-points, spin-polarised): 72 to 95 s each on 16 vCPUs (AMD EPYC).", "Together these used 3.6 vCPU-hours."]}}